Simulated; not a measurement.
{"formula": "Cs2Bi8Se13", "space_group": "P2_1/m", "property": "relaxed structure and formation energy", "method": {"name": "r²SCAN+rVV10", "program": "dft", "known_error": "On compounds with a large volume per atom in our tests, it missed measured formation enthalpies by 0.06 eV per atom and volumes by 1.7% on average. Its competing phases and elements may have used any of our builds. Put on one zero, their energies agreed within 0.13 meV per atom in nine of ten, but about one magnetic run in fifty ended in another state."}, "notes": ["The values with spin–orbit coupling rest on a further run, with no atom moved. All the others leave it out. In our tests on four compounds of Pb, formation energies lay 0.12 eV per atom below measured enthalpies on average without the coupling, and 0.03 below with it.", "The hull is built from a list of measured and predicted phases of these elements, in the same method. Most of those were relaxed by a learned potential and then loosely by DFT, which in a few left the potential's cell as it was.", "Without spin–orbit coupling, which lowers free atoms of Tl, Pb, Bi and Po, the cohesive energy is too high.", "A label such as Cs1 counts that element's sites, in the structure's order.", "The formation energy is relative to bcc Cs, rhombohedral Bi and trigonal Se.", "Its band edges weren't searched for again with spin–orbit coupling, so its gap with that may be too wide. Its two gaps alone don't show whether spin–orbit coupling has inverted the bands.", "Without spin–orbit coupling, the gap in r²SCAN+rVV10 of a compound of Pb, Bi or Po can be far wider than the real one, as it is in PbTe and Bi₂Te₃.", "With spin–orbit coupling a gap in r²SCAN+rVV10 is usually too narrow, unless the bands are inverted, so it needn't be nearer the real one than the gap without."], "caution": "Some of these results are doubtful; see the notes after them.", "structure": {"cell": {"a": 13.819, "b": 4.163, "c": 25.091, "beta": 96.81}, "sites": [["Cs", "2e", 0.0792, 0.25, 0.1182], ["Cs", "2e", 0.7768, 0.25, 0.6391], ["Bi", "2e", 0.0761, 0.25, 0.5634], ["Bi", "2e", 0.3109, 0.25, 0.8301], ["Bi", "2e", 0.4508, 0.25, 0.5595], ["Bi", "2e", 0.4522, 0.25, 0.0704], ["Bi", "2e", 0.6252, 0.25, 0.7872], ["Bi", "2e", 0.6159, 0.25, 0.3084], ["Bi", "2e", 0.7741, 0.25, 0.0327], ["Bi", "2e", 0.9313, 0.25, 0.2674], ["Se", "2e", 0.0089, 0.25, 0.3721], ["Se", "2e", 0.0967, 0.25, 0.9765], ["Se", "2e", 0.243, 0.25, 0.7192], ["Se", "2e", 0.2549, 0.25, 0.2359], ["Se", "2e", 0.3982, 0.25, 0.9509], ["Se", "2e", 0.4, 0.25, 0.45], ["Se", "2e", 0.5276, 0.25, 0.6806], ["Se", "2e", 0.5349, 0.25, 0.1825], ["Se", "2e", 0.6872, 0.25, 0.9122], ["Se", "2e", 0.6905, 0.25, 0.4148], ["Se", "2e", 0.8205, 0.25, 0.1463], ["Se", "2e", 0.8904, 0.25, 0.514], ["Se", "2e", 0.9531, 0.25, 0.7616]], "relaxed_in": "r²SCAN+rVV10", "before_relaxation": {"source": "a calculated one from the Materials Project", "space_group": "P2_1/m", "cell": {"a": 14.147, "b": 4.226, "c": 25.388, "beta": 96.98}, "sites": [["Cs", "2e", 0.0861, 0.25, 0.1202], ["Cs", "2e", 0.7746, 0.25, 0.6394], ["Bi", "2e", 0.0725, 0.25, 0.5632], ["Bi", "2e", 0.3039, 0.25, 0.8307], ["Bi", "2e", 0.4473, 0.25, 0.5587], ["Bi", "2e", 0.4558, 0.25, 0.0688], ["Bi", "2e", 0.6101, 0.25, 0.7877], ["Bi", "2e", 0.6227, 0.25, 0.3087], ["Bi", "2e", 0.775, 0.25, 0.0322], ["Bi", "2e", 0.9354, 0.25, 0.2676], ["Se", "2e", 0.01, 0.25, 0.3729], ["Se", "2e", 0.0986, 0.25, 0.9782], ["Se", "2e", 0.2375, 0.25, 0.7207], ["Se", "2e", 0.272, 0.25, 0.2349], ["Se", "2e", 0.3958, 0.25, 0.9519], ["Se", "2e", 0.406, 0.25, 0.4483], ["Se", "2e", 0.5167, 0.25, 0.6805], ["Se", "2e", 0.5456, 0.25, 0.1812], ["Se", "2e", 0.6791, 0.25, 0.9128], ["Se", "2e", 0.6914, 0.25, 0.4162], ["Se", "2e", 0.8256, 0.25, 0.1455], ["Se", "2e", 0.8909, 0.25, 0.5126], ["Se", "2e", 0.949, 0.25, 0.7595]]}}, "values": {"formation_energy_eV_per_atom": -0.627, "energy_above_hull_meV_per_atom": 2, "cohesive_energy_eV_per_atom": 3.11, "band_gap_eV": 0.77, "gap_is_direct": false, "least_direct_gap_eV": 0.81, "density_g_per_cm3": 6.87, "volume_Å3_per_atom": 31.15, "magnetic_order": "none", "formation_energy_with_spin_orbit_eV_per_atom": -0.538, "band_gap_with_spin_orbit_eV": 0.37, "least_direct_gap_with_spin_orbit_eV": 0.41, "dimensions_of_bonding": 3, "is_polar": false, "nearest_neighbours_Å": {"Bi–Se": 2.71, "Cs–Se": 3.59}, "neighbours": {"Cs1": "9 Se at 3.59 to 3.99 Å", "Cs2": "9 Se at 3.66 to 3.83 Å", "Bi1": "5 Se (1 at 2.71, 2 at 2.92 and 2 at 2.96 Å)", "Bi2, Bi3, Bi4 and Bi6": "6 Se at 2.75 to 3.22 Å [BiSe₆ octahedron, uneven bonds, angles 85 to 97°]", "Bi5 and Bi7": "6 Se at 2.76 to 3.23 Å", "Bi8": "6 Se (3 at 2.72 to 2.77 and 3 at 3.23 to 3.24 Å)", "Se1 and Se6": "3 Bi at 2.72 to 2.96 Å and 2 Cs at 3.66 to 3.74 Å", "Se2, Se4 and Se13": "2 Bi at 2.76 to 2.77 Å (97 to 98° apart) and 3 Cs at 3.59 to 3.83 Å", "Se3": "5 Bi (1 at 2.83, 2 at 2.99 and 2 at 3.23 Å)", "Se5 and Se8": "6 Bi at 2.91 to 3.23 Å", "Se7": "4 Bi (1 at 2.85, 2 at 2.91 and 1 at 3.10 Å) and 1 Cs at 3.71 Å", "Se9": "4 Bi (2 at 2.90, 1 at 3.12 and 1 at 3.15 Å) and 2 Cs at 3.99 Å", "Se10": "3 Bi (1 at 2.75 and 2 at 2.98 Å)", "Se11": "4 Bi (1 at 2.85, 2 at 2.87 and 1 at 3.24 Å) and 1 Cs at 3.73 Å", "Se12": "3 Bi (1 at 2.71 and 2 at 2.92 Å) and 1 Cs at 3.67 Å"}, "lowest_mixture_of_other_formulas": [{"formula": "CsBi3Se5", "space_group": "Pnma", "share_of_atoms": 0.783, "formation_energy_eV_per_atom": -0.682, "structure_is_from": "the Materials Project"}, {"formula": "Bi2Se3", "space_group": "R-3m", "share_of_atoms": 0.217, "formation_energy_eV_per_atom": -0.439, "structure_is_from": "the Materials Project"}], "energy_above_that_mixture_meV_per_atom": 2}, "measured": ["Measured: volume 30.72 Å³/atom (diffraction)."], "notes_on_the_results": {"notes": ["DFT reaches this structure both by itself and after a learned potential has taken the relaxation's first steps. No distortion of lower symmetry was looked for, except any that an order of spins or orbitals brings, so the crystal may be unstable against one.", "Through its 5 to 6 Se, each Bi shares edges with 4 to 11 Bi, and corners with 1 to 5 Bi (Bi–Se–Bi 113 to 177°). That count leaves out Cs.", "Another structure of this formula, one built by analogy with a form of K₂Bi₈Se₁₃, in space group C2/m, lies 3 meV per atom above the crystal, which counts as a tie, and has nearly the same volume.", "The relaxed crystal is itself among the listed phases, one from the Materials Project, and the Materials Project or the COD lists a sample in its space group.", "No moments survive from a start with parallel spins.", "The band gap is indirect, from Γ to a point near k = (0.33, 0, 0). At their nearest, the two edges' k-points lie 0.15 Å⁻¹ apart. The least direct gap lies at Γ. Here k is in the reciprocal axes of the conventional cell."]}, "run_times": {"relaxation_and_ground_state": ["The learned potential PET-MAD, first guess at the structure, which DFT may not use (46 atoms): 12 s on 4 vCPUs (Intel Xeon).", "r²SCAN+rVV10 single point, 3 runs (46 atoms): from 38 s (8 k-points, spin-polarised) to 91 s (30 k-points) on 16 vCPUs, summing to 2.9 min.", "r²SCAN+rVV10 single point (46 atoms, 10 k-points): 73 s on 4 vCPUs (AMD EPYC).", "r²SCAN+rVV10 relaxation (46 atoms, 21 k-points, 8 steps): 77 s on 16 vCPUs (AMD EPYC).", "r²SCAN+rVV10 relaxation (46 atoms, 8 k-points, 7 steps): 7.0 min on 4 vCPUs (Intel Xeon Platinum 8259CL).", "r²SCAN+rVV10 single point with band energies (46 atoms, 16 k-points, bands at 44 k-points): 64 s on 16 vCPUs (AMD EPYC).", "r²SCAN+rVV10 single point with band energies (46 atoms, 16 k-points, bands at 22 k-points): 4 s on one H100 GPU.", "r²SCAN+rVV10+SOC single point with band energies (46 atoms, 10 k-points, bands at 15 k-points): 2.4 min on 16 vCPUs (Intel Xeon 6975P-C).", "Together these used 2.6 vCPU-hours and 4 s of an H100."]}}